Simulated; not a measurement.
{"formula": "Tc3Pt", "space_group": "P6_3/mmc", "property": "electric field gradients and quadrupole couplings", "method": {"name": "r²SCAN", "program": "dft", "known_error": "These runs use's own PAW data, which differ from the ground state's."}, "notes": ["The gradients are for atoms at rest. Vzz is the tensor's principal value of largest size. A coupling is the size of eQVzz/h, for the isotope's tabulated quadrupole moment Q (Stone, IAEA, INDC(NDS)-0833, 2021).", "Spin–orbit coupling is left out, which can move the gradients at and beside Pt. In our tests it moved some heavy elements' by next to nothing, and Bi's in Bi₂Se₃ by over half.", "We haven't compared a gradient at Pt with measurement, so the known error doesn't cover it."], "caution": "Some of these results are doubtful; see the notes after them.", "values": {"sites": {"Tc": {"Vzz_1e21_V_per_m2": -3.53, "asymmetry": 0.54, "isotope": "99Tc", "quadrupole_coupling_size_MHz": 11.0, "highest_NQR_line_MHz": 1.79}, "Pt": {"Vzz_1e21_V_per_m2": -3.82, "asymmetry": 0.0, "Vzz_axis": "along c"}}}, "structure": {"cell": {"a": 5.514, "c": 4.363}, "sites": [["Tc", "6h", 0.8425, 0.685, 0.25], ["Pt", "2c", "1/3", "2/3", 0.25]], "relaxed_in": "r²SCAN", "starting_structure": "a calculated one from the Materials Project"}, "ground_state": {"method": "r²SCAN", "program": "dft", "energy_above_hull_meV_per_atom": 0, "magnetic_order": "none"}, "notes_on_the_results": {"notes": ["At Pt, a coarser mesh of k-points changes the gradient by 9%.", "By Löwdin's projections in the DFT code, Pt's d orbitals hold 8.79 electrons, and dxy + dx²−y² − (dxz + dyz)/2 − dz² is −0.01, with z along the axis of Vzz. These counts move charge from anions to cations, so they compare only between sites with like neighbours, and to about 0.03 electron. A positive imbalance makes Vzz more positive, but uneven p orbitals, which aren't counted, often outweigh it.", "The gradient at Pt is what is left of large parts that cancel.", "At Tc, a coarser mesh of k-points may change the gradient by up to a quarter, or by 0.04 × 10²¹ V/m² where it is small."]}, "run_times": {"this_property": ["r²SCAN single point with electric field gradients (8 atoms, 4,275 k-points): 70 s on 4 vCPUs (Intel Xeon).", "r²SCAN single point with electric field gradients on a coarser k-mesh as a check (8 atoms, 2,160 k-points): 25 s on 4 vCPUs (Intel Xeon).", "r²SCAN single point (8 atoms, 972 k-points): 41 s on 4 vCPUs (Intel Xeon).", "Together these used 9.1 vCPU-minutes."]}}